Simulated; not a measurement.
{"formula": "Y2FeRh2Ir2B4", "space_group": "Fmmm", "property": "Mössbauer parameters", "of": {"nucleus": "193Ir"}, "method": {"name": "r²SCAN", "program": "dft", "known_error": "These runs use's own PAW data, which differ from the ground state's."}, "notes": ["Spin–orbit coupling is left out, which can move the gradients at and beside Ir. In our tests it moved some heavy elements' by next to nothing, and Bi's in Bi₂Se₃ by over half.", "The remaining notes are on the crystal's structure and ground state.", "r²SCAN puts the magnetic metals Cr, Fe and Co too low in energy beside many of their compounds, so one that has been made can seem unstable, most of all where that element is among its competing phases."], "values": {"sites": {"Ir": {"isomer_shift_mm_per_s": 0.91, "quadrupole_splitting_mm_per_s": 4.28, "Vzz_1e21_V_per_m2": 25.7, "asymmetry": 0.71, "Vzz_axis": "along b"}}}, "structure": {"cell": {"a": 5.402, "b": 9.416, "c": 11.299}, "sites": [["Y", "8i", 0, 0, 0.362], ["Fe", "4a", 0, 0, 0], ["Rh", "8e", 0.25, 0.25, 0], ["Ir", "8f", 0.25, 0.25, 0.25], ["B", "16m", 0, 0.1467, 0.1305]], "relaxed_in": "r²SCAN", "starting_structure": "a calculated one from the Open Quantum Materials Database"}, "ground_state": {"method": "r²SCAN", "program": "dft", "energy_above_hull_meV_per_atom": 46, "magnetic_order": "none"}, "notes_on_the_results": {"notes": ["The parameters are for atoms at rest. Velocities are for the γ ray of 73 keV. The splitting has the sign of eQVzz, for the ground level's tabulated quadrupole moment Q of +751 mb (Stone, IAEA, INDC(NDS)-0833, 2021).", "By Löwdin's projections in the DFT code, Ir's d orbitals hold 7.85 electrons, and dxy + dx²−y² − (dxz + dyz)/2 − dz² is −0.25, with z along the axis of Vzz. These counts move charge from anions to cations, so they compare only between sites with like neighbours, and to about 0.03 electron. A positive imbalance makes Vzz more positive, but uneven p orbitals, which aren't counted, often outweigh it.", "The isomer shift is against Ir metal, from the density at the nucleus by a straight line that is fitted to the measured shifts of 7 sites. So few sites make the known error itself unsure, and five of them are complex ions, which we calculated in salts of our own choice."]}, "run_times": {"this_property": ["r²SCAN single point with electric field gradients (11 atoms, 1,372 k-points): 2.0 min on 4 vCPUs (Intel Xeon).", "r²SCAN single point with electric field gradients on a coarser k-mesh as a check (11 atoms, 9×9×9 k-mesh): 50 s on 4 vCPUs (Intel Xeon).", "r²SCAN single point (11 atoms, 9×9×9 k-mesh): 13 s on 16 vCPUs (AMD EPYC).", "Together these used 15 vCPU-minutes."]}}